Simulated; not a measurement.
{"formula": "SrLaSn6", "space_group": "P4/mmm", "property": "Bader charges", "method": {"name": "r²SCAN, with Bader's analysis of the density", "program": "our DFT code", "known_error": "In our tests on over 100 crystals, our DFT code's and VASP's mean charges of an element differed by 0.01 e in the median, and by about 0.3 e at most, in perchlorates, where our DFT code's match a calculation with all the electrons."}, "notes": ["A Bader charge is not an oxidation state: in a salt it's usually smaller, and in an alloy it also counts how the atoms share the space.", "Our own script averages the atoms' charges, and gives any maximum of the density on a bond between two like atoms of a non-metal or metalloid to those atoms.", "Electrons between the atoms, as in an electride, count as an atom's unless the density has a maximum there.", "The values leave out spin–orbit coupling.", "The remaining notes are on the crystal's structure and ground state.", "r²SCAN puts grey tin, the reference for Sn, about 0.1 eV per atom too far below white tin, the metal (against the real difference in Mehl et al., arXiv:2010.07168). So a metal's formation energy can be about 0.1 eV too high for each Sn atom, as our fit to measured intermetallics also finds, with a wide scatter. That changes its energy above the hull only where elemental Sn is a competing phase."], "values": {"mean_charges_e": {"Sr": 1.28, "La": 1.34, "Sn": -0.44}, "mean_basin_volumes_Å3": {"Sr": 18.7, "La": 23.2, "Sn": 30.3}}, "structure": {"cell": {"a": 4.804, "c": 9.7}, "sites": [["Sr", "1a", 0, 0, 0], ["La", "1b", 0, 0, 0.5], ["Sn", "1c", 0.5, 0.5, 0], ["Sn", "1d", 0.5, 0.5, 0.5], ["Sn", "4i", 0, 0.5, 0.2507]], "relaxed_in": "r²SCAN", "starting_structure": "a calculated one from the Alexandria database"}, "ground_state": {"method": "r²SCAN", "program": "our DFT code", "energy_above_hull_meV_per_atom": 39, "magnetic_order": "none"}, "run_times": {"this_property": ["Our DFT code, r²SCAN single point with Bader charges (8 atoms, 384 k-points): 24 s on 4 vCPUs (AMD EPYC)."]}}